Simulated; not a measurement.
{"formula": "ScPS4", "space_group": "P-1", "property": "phonon spectrum", "method": {"name": "harmonic phonons by finite displacements in r²SCAN+rVV10", "program": "The DFT code for the forces and phonopy 4.13 for the interpolation, with our own scripts for the force constants and sums", "known_error": "In our tests of r²SCAN on insulators without moments, the highest optical frequency at Γ, without any longitudinal shift, was typically 1.3% from the measured one (91 crystals) and the entropy at 298 K 1.2% (62), with nine in ten within about 6 and 4%, but one soft polar mode was 30% too low."}, "notes": ["The force constants are from frozen waves at 8 distinct wavevectors, on a superlattice that is at least 12 Å across.", "The LO–TO splitting is from Born charges and ε∞ found by perturbation theory with r²SCAN.", "The optical frequencies at Γ are without the shift of the longitudinal modes.", "The sums over the modes are given whether or not the crystal survives to each temperature, and leave out anharmonicity and thermal expansion.", "An instability between the calculated wavevectors could be missed, as could a weak one to a uniform strain.", "The Debye temperature is that of a Debye spectrum with the same mean frequency, and can lie far from the usual one, which rests on the sound waves.", "The dispersion's lines are in the reciprocal axes of the conventional cell, and run from Γ up to the wave that doubles the primitive cell. A point with * is interpolated, which is least sure for the lowest branches, and can make a real mode imaginary. At ζ = 0 the longitudinal modes have their shift for that direction.", "Wavevectors q are in the reciprocal axes of the conventional cell.", "The remaining notes are on the crystal's structure and ground state.", "The gap in r²SCAN+rVV10 is typically 20 to 30% too narrow, by our tests."], "caution": "Some of these results are doubtful; see the notes after them.", "structure": {"cell": {"a": 6.199, "b": 6.452, "c": 6.679, "alpha": 85.72, "beta": 88.61, "gamma": 81.59}, "sites": [["Sc", "2i", 0.2055, 0.1967, 0.0648], ["P", "2i", 0.3095, 0.7653, 0.8086], ["S", "2i", 0.0836, 0.0285, 0.745], ["S", "2i", 0.1162, 0.5366, 0.7827], ["S", "2i", 0.403, 0.7817, 0.0998], ["S", "2i", 0.4229, 0.2612, 0.3677]], "relaxed_in": "r²SCAN+rVV10", "starting_structure": "a calculated one from the Materials Project"}, "values": {"has_imaginary_modes": false, "highest_frequency_cm-1": 628, "optical_frequencies_at_gamma_cm-1": [98, 112, 114, 127, 134, 142, 153, 161, 182, 183, 188, 201, 206, 220, 224, 241, 256, 257, 265, 283, 292, 296, 310, 315, 338, 425, 427, 520, 531, 558, 559, 599, 606], "highest_longitudinal_frequency_at_gamma_cm-1": 628, "frequencies_at_zone_boundary_cm-1": {"q = (0, 0, 1/2)": [27, 34, 54, 86, 110, 122, 123, 136, 140, 151, 157, 179, 183, 190, 206, 207, 223, 223, 240, 255, 256, 263, 282, 293, 298, 310, 312, 345, 425, 427, 520, 529, 561, 562, 603, 610], "q = (0, 1/2, 0)": [46, 50, 65, 92, 97, 113, 125, 148, 150, 155, 179, 179, 183, 195, 203, 220, 225, 234, 245, 252, 269, 273, 281, 282, 300, 303, 312, 330, 421, 423, 534, 546, 555, 559, 597, 601], "q = (1/2, 0, 0)": [54, 65, 72, 87, 106, 129, 130, 131, 150, 154, 161, 167, 183, 194, 197, 201, 213, 224, 249, 263, 271, 281, 282, 288, 305, 305, 325, 348, 423, 427, 520, 537, 558, 559, 612, 628], "q = (0, 1/2, 1/2)": [54, 62, 68, 94, 99, 117, 125, 142, 149, 156, 177, 177, 181, 199, 204, 216, 223, 235, 247, 252, 267, 268, 280, 283, 297, 303, 313, 333, 421, 423, 530, 543, 556, 556, 601, 601], "q = (1/2, 0, 1/2)": [56, 66, 77, 87, 93, 132, 132, 135, 152, 156, 166, 171, 186, 191, 195, 199, 212, 224, 245, 262, 268, 283, 284, 288, 300, 300, 327, 347, 423, 426, 525, 530, 559, 561, 608, 623], "q = (1/2, 1/2, 1/2)": [58, 87, 89, 107, 114, 119, 125, 131, 142, 143, 173, 176, 184, 196, 212, 213, 232, 234, 252, 254, 264, 275, 285, 287, 295, 299, 320, 329, 420, 421, 536, 540, 544, 564, 607, 609], "q = (1/2, 1/2, 0)": [60, 84, 97, 98, 110, 120, 122, 129, 139, 146, 173, 174, 190, 196, 212, 217, 232, 232, 253, 254, 265, 275, 286, 288, 294, 303, 319, 330, 420, 421, 537, 537, 545, 566, 607, 613]}, "dispersion_cm-1": {"(ζ, 0, 0)": {"ζ = 0": [0, 0, 0, 98, 112, 114, 127, 134, 142, 153, 161, 183, 184, 188, 202, 206, 221, 224, 255, 257, 262, 265, 283, 292, 310, 315, 325, 352, 425, 427, 520, 531, 559, 564, 606, 625], "ζ = 1/4*": [29, 36, 74, 96, 104, 113, 132, 139, 142, 150, 157, 172, 180, 196, 202, 208, 217, 231, 241, 259, 266, 276, 286, 290, 306, 316, 321, 350, 424, 427, 520, 534, 559, 561, 609, 626], "ζ = 1/2": [54, 65, 72, 87, 106, 129, 130, 131, 150, 154, 161, 167, 183, 194, 197, 201, 213, 224, 249, 263, 271, 281, 282, 288, 305, 305, 325, 348, 423, 427, 520, 537, 558, 559, 612, 628]}, "(0, ζ, 0)": {"ζ = 0": [0, 0, 0, 98, 114, 115, 127, 136, 142, 153, 161, 183, 186, 191, 201, 206, 224, 230, 241, 257, 265, 271, 283, 292, 300, 310, 315, 339, 425, 427, 531, 546, 559, 559, 599, 606], "ζ = 1/4*": [23, 33, 60, 95, 98, 122, 125, 137, 150, 155, 166, 177, 187, 196, 203, 211, 226, 230, 242, 256, 266, 272, 282, 288, 300, 309, 312, 334, 423, 426, 533, 546, 557, 559, 598, 603], "ζ = 1/2": [46, 50, 65, 92, 97, 113, 125, 148, 150, 155, 179, 179, 183, 195, 203, 220, 225, 234, 245, 252, 269, 273, 281, 282, 300, 303, 312, 330, 421, 423, 534, 546, 555, 559, 597, 601]}, "(0, 0, ζ)": {"ζ = 0": [0, 0, 0, 98, 112, 114, 127, 135, 142, 153, 161, 182, 183, 189, 201, 206, 222, 224, 241, 256, 257, 265, 283, 293, 297, 310, 315, 346, 425, 427, 520, 531, 559, 562, 606, 606], "ζ = 1/4*": [18, 24, 38, 92, 112, 118, 125, 137, 139, 152, 159, 180, 183, 190, 204, 207, 222, 224, 241, 254, 258, 264, 282, 293, 297, 310, 314, 345, 425, 427, 520, 530, 560, 562, 604, 608], "ζ = 1/2": [27, 34, 54, 86, 110, 122, 123, 136, 140, 151, 157, 179, 183, 190, 206, 207, 223, 223, 240, 255, 256, 263, 282, 293, 298, 310, 312, 345, 425, 427, 520, 529, 561, 562, 603, 610]}}, "density_of_states": {"bin_width_cm-1": 40, "percent_of_modes": [1, 6, 8, 13, 10, 11, 11, 13, 3, 0, 6, 0, 0, 9, 3, 5]}, "mean_frequency_cm-1": 271, "mean_frequency_by_element_cm-1": {"Sc": 204, "P": 408, "S": 254}, "debye_temperature_of_the_mean_frequency_K": 520, "widest_gap_cm-1": 91, "branch_groups": [{"branches": 28, "range_cm-1": [0, 358], "kinetic_energy_percent": {"S": 70, "Sc": 21}}, {"branches": 2, "range_cm-1": [420, 428], "kinetic_energy_percent": {"S": 100}}, {"branches": 4, "range_cm-1": [519, 576], "kinetic_energy_percent": {"P": 59, "S": 39}}, {"branches": 2, "range_cm-1": [597, 628], "kinetic_energy_percent": {"P": 61, "S": 38}}], "zero_point_energy_meV_per_atom": 50.5, "vibrational_free_energy_meV_per_atom": {"50 K": 50, "100 K": 48, "200 K": 35, "298 K": 13, "600 K": -93, "1000 K": -291}, "vibrational_entropy_J_per_K_mol_atoms": {"50 K": 2.2, "100 K": 7.2, "200 K": 17.3, "298 K": 25.1, "600 K": 41.0, "1000 K": 53.4}, "isochoric_heat_capacity_J_per_K_mol_atoms": {"50 K": 4.3, "100 K": 10.8, "200 K": 18.1, "298 K": 21.1, "600 K": 23.8, "1000 K": 24.5}, "isochoric_specific_heat_at_298_K_J_per_g_K": 0.62, "mean_on_site_force_constant_N_per_m": {"Sc": 131, "P": 379, "S": 159}, "rms_displacement_along_one_axis_at_298_K_Å": {"Sc": 0.113, "P": 0.107, "S": 0.119}, "rms_displacement_along_one_axis_at_0_K_Å": {"Sc": 0.05, "P": 0.048, "S": 0.055}, "rms_displacement_by_axis_at_298_K_Å": {"Sc": {"a": 0.096, "b": 0.107, "c": 0.132}, "P": {"a": 0.094, "b": 0.1, "c": 0.123}, "S": {"a": 0.107, "b": 0.12, "c": 0.131}}}, "ground_state": {"method": "r²SCAN+rVV10", "program": "dft", "energy_above_hull_meV_per_atom": 0, "magnetic_order": "none"}, "notes_on_the_results": {"notes": ["The zone's boundary is listed only where a wave doubles the cell. The softest mode there has 61% of its kinetic energy on S, 24% on Sc and 15% on P.", "The displacements are rough, since they rest on long waves that slide layers, chains or molecules past one another."]}, "run_times": {"this_property": ["r²SCAN+rVV10 single point, 163 runs: from 8 s (12 atoms, 96 k-points) to 27 s (24 atoms, 48 k-points) on 16 vCPUs, summing to 44 min.", "r²SCAN DFPT permittivity and Born charges with their ground state (12 atoms, 60 k-points, further k-points of its own for the field's response): 40 s on 16 vCPUs (AMD EPYC).", "phonopy, phonon spectrum and thermal properties from given force constants (12 atoms): 4 s on 4 vCPUs (AMD EPYC).", "phonopy, phonon density of states from given force constants (12 atoms): 3 s on 4 vCPUs (AMD EPYC).", "phonopy, phonon dispersion from given force constants (12 atoms): 2 s on 4 vCPUs (AMD EPYC).", "Together these used 12 vCPU-hours."]}}